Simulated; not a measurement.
{"formula": "NaYO2", "space_group": "C2/c", "property": "large polarons", "method": {"name": "r²SCAN, by Fröhlich's model and Feynman's solution of it, from the band masses, the Born charges and the vibrations at Γ", "program": "dft", "known_error": "In our tests on six simple semiconductors and halides, the electrons' coupling lay within 20% of the value that follows from measurements in five (listed by Devreese, arXiv:cond-mat/0004497) and was half of it in CuCl (whose measured phonon we took from memory), and holes, edges of d or f bands and compounds of Pb, Bi or Po weren't tested."}, "notes": ["Masses are in electron masses, at the polar phonons' energy from each band edge, and α is the Fröhlich coupling. The model leaves out short-range forces, which can trap a carrier whatever its α.", "Here k is in the reciprocal vectors of the cell that is given.", "The remaining notes are on the crystal's structure and ground state.", "The gap in r²SCAN is typically 20 to 30% too narrow, by our tests."], "caution": "Some of these results are doubtful; see the notes after them.", "structure": {"cell": {"a": 6.62, "b": 13.194, "c": 5.931, "beta": 122.95}, "sites": [["Na", "4e", 0, 0.0557, 0.25], ["Na", "4e", 0, 0.8196, 0.25], ["Y", "4e", 0, 0.3068, 0.25], ["Y", "4e", 0, 0.5673, 0.25], ["O", "8f", 0.2072, 0.4366, 0.2082], ["O", "8f", 0.2294, 0.3119, 0.7096]], "relaxed_in": "r²SCAN", "starting_structure": "a measured one from the Crystallography Open Database"}, "values": {"electron_frohlich_coupling": null, "electron_polaron_binding_meV": null, "electron_polaron_mass_m_e": null, "hole_frohlich_coupling": 6.04, "hole_polaron_binding_meV": null, "hole_polaron_mass_m_e": null, "mean_longitudinal_polar_phonon_meV": 66}, "ground_state": {"method": "r²SCAN", "program": "dft", "energy_above_hull_meV_per_atom": 0, "magnetic_order": "none"}, "notes_on_the_results": {"notes": ["ε∞ is 3.42 and ε₀ is 15.0, and 1/ε∞ − 1/ε₀, as a mean over directions, is 0.224. The longitudinal polar modes that screen most lie at about 71 meV.", "Electrons, at the zone-boundary point k = (0, 1, 0.5): the conductivity mass is 0.92, and α uses ⟨√m⟩² = 0.94, over 2 bands. Summed over the polar modes, α is 3.16, and with a mean phonon of 66 meV the length √(ħ/2mω) is 7.9 Å. The polaron is bound by 217 meV, and its mass is 1.8. The bands' mixing, which is left out, would make the polaron heavier. None of these numbers for the electrons counts as a value, since in r²SCAN another valley at Γ, or a flat stretch of the band, lies within 0.05 eV of their edge, and the model leaves that out.", "Holes, at Γ: the conductivity mass is 3.7, and α uses ⟨√m⟩² = 3.4, over 3 bands. Summed over the polar modes, α is 6.04, and with a mean phonon of 65 meV the length √(ħ/2mω) is 4.2 Å. The polaron is bound by 442 meV, and its mass is 30. The bands' mixing, which is left out, would make the polaron heavier. By direction and band, the masses run from about 0.62 to 11 or more, so one mass stands for them only roughly. The polaron's binding and mass count as no value, since so strongly coupled a carrier may well trap itself and hop, which a large polaron's model doesn't describe."]}, "run_times": {"this_property": ["r²SCAN DFPT Γ-point phonons, permittivity and Born charges with their ground state (16 atoms, 45 k-points, further k-points of its own for the field's response): 26 s on 16 vCPUs (AMD EPYC).", "r²SCAN single point with band energies, 2 runs (16 atoms, 45 k-points, bands at 105 k-points): 5 to 8 s each on 16 vCPUs (AMD EPYC).", "r²SCAN single point with band energies, 3 runs (16 atoms, 45 k-points): from 8 s to 9 s (both of those: bands at 5 k-points) on 4 vCPUs (AMD EPYC), summing to 25 s.", "Together these used 12 vCPU-minutes."]}}